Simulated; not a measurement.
{"formula": "La17Al4Ge9N33", "space_group": "F-43m", "property": "band gap under pressure", "method": {"name": "r²SCAN, from cells of slightly less and more volume with the shape and atoms relaxed, at 0 K", "program": "dft", "known_error": "In our tests of r²SCAN on nine mostly stiff crystals without moments, the gap's dE/d ln V was on average 1.0 eV from the measured one and its dE/dP 7 meV per GPa, though a soft crystal's error per GPa can be many times that."}, "notes": ["The remaining notes are on the crystal's structure and ground state.", "The gap in r²SCAN is typically 20 to 30% too narrow, by our tests."], "values": {"gap_slope_with_pressure_meV_per_GPa": 22.0, "gap_slope_with_log_volume_eV": -3.03, "least_direct_gap_slope_with_log_volume_eV": -3.03, "hydrostatic_bulk_modulus_GPa": 137}, "structure": {"cell": {"a": 15.658}, "sites": [["La", "4a", 0, 0, 0], ["La", "16e", 0.8366, 0.8366, 0.8366], ["La", "24f", 0.2419, 0, 0], ["La", "24g", 0.0428, 0.25, 0.25], ["Al", "16e", 0.4289, 0.4289, 0.4289], ["Ge", "4c", 0.25, 0.25, 0.25], ["Ge", "16e", 0.1153, 0.1153, 0.1153], ["Ge", "16e", 0.6149, 0.6149, 0.6149], ["N", "4b", 0.5, 0.5, 0.5], ["N", "16e", 0.1838, 0.1838, 0.1838], ["N", "16e", 0.682, 0.682, 0.682], ["N", "48h", 0.1393, 0.1393, 0.0029], ["N", "48h", 0.1394, 0.1394, 0.5]], "relaxed_in": "r²SCAN", "starting_structure": "a guess, made by putting other elements into another crystal's structure, and relaxing or resizing it with learned potentials"}, "ground_state": {"method": "r²SCAN", "program": "dft", "energy_above_hull_meV_per_atom": 0, "band_gap_eV": 2.3, "magnetic_order": "none"}, "notes_on_the_results": {"notes": ["With 2% less and more volume (steps of 0.02 in ln V), and the shape and atoms relaxed, the pressure changes by +2.87 and −2.62 GPa, which is a bulk modulus of 137 GPa.", "The r²SCAN gap changes by +61 meV when squeezed and by −60 meV when stretched, so dE/d ln V is −3.03 eV and dE/dP is 22.0 meV per GPa.", "The gap stays direct, so the least direct gap has nearly the same slope."]}, "run_times": {"this_property": ["r²SCAN relaxation in a fixed cell, 3 runs (63 atoms, 4×4×4 k-mesh): from 49 s (3 steps) to 1.7 min (6 steps) on 16 vCPUs (AMD EPYC), summing to 3.6 min.", "r²SCAN single point with band energies, 4 runs (63 atoms, bands at 16 k-points): from 34 s to 41 s (both of those: 2×2×2 k-mesh) on 16 vCPUs (AMD EPYC), summing to 2.5 min.", "Together these used 97 vCPU-minutes."]}}